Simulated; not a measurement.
{"formula": "TmFeO3", "space_group": "Pnma", "property": "relaxed structure and ground state", "method": {"name": "revPBE", "program": "our DFT code", "in_general": "The crystal is relaxed with density functional theory in our DFT code, a plane-wave PAW code, using revPBE, a GGA functional, with spin. DFT starts from a learned potential's guess (PET-MAD or PET-OMat) where that lies near the starting structure, and from the starting structure too where the guess goes far. A few collinear magnetic orders are tried wherever a moment survives, and the relaxation keeps the starting symmetry unless such an order lowers it. All this is at 0 K, for perfectly ordered crystals, without zero-point energy, spin–orbit coupling, a Hubbard U or long-range dispersion forces.", "caveats": ["Holding 4f in the core can leave false steps in formation energy against La and Lu, which keep it in the valence. We haven't measured them in revPBE. A frozen 4f shell overstates the lanthanides' contraction. In our r²SCAN tests against measured cells, insulators' volumes were typically 2% too large with Pr or Nd and 1 to 2% too small with Dy to Tm, against 0.5% too large with Y, La or Lu.", "Our PAW files hold the 4f electrons of Tm in the core, as those of a trivalent ion, so its 4f moments and levels are left out unless a method treats that shell by name."]}, "notes": ["Tm is calculated as trivalent, with its 4f electrons held in the core, so their moment and levels are left out. Its PAW file is pslibrary's, regenerated by Quantum ESPRESSO 7.5's atomic code with an added f projector that was set by agreement with VASP.", "Holding 4f in the core can leave false steps in formation energy against La and Lu, which keep it in the valence. We haven't measured them in revPBE. A frozen 4f shell overstates the lanthanides' contraction. In our r²SCAN tests against measured cells, insulators' volumes were typically 2% too large with Pr or Nd and 1 to 2% too small with Dy to Tm, against 0.5% too large with Y, La or Lu."], "structure": {"cell": {"a": 5.634, "b": 7.69, "c": 5.257}, "sites": [["Tm", "4c", 0.0739, 0.25, 0.4769], ["Fe", "4a", 0, 0, 0], ["O", "4c", 0.4528, 0.25, 0.624], ["O", "8d", 0.1923, 0.5633, 0.6922]], "relaxed_in": "revPBE", "starting_structure": "a measured one from the Crystallography Open Database", "before_relaxation": {"space_group": "Pnma", "cell": {"a": 5.576, "b": 7.584, "c": 5.251}, "sites": [["Tm", "4c", 0.0691, 0.25, 0.481], ["Fe", "4a", 0, 0, 0], ["O", "4c", 0.4559, 0.25, 0.6148], ["O", "8d", 0.1943, 0.5587, 0.6907]]}}, "values": {"volume_Å3_per_atom": 11.39, "density_g_per_cm3": 7.95, "formation_energy_eV_per_atom": -2.3, "band_gap_eV": 0.69, "least_direct_gap_eV": 0.69, "magnetic_order_without_4f_moments": "antiferromagnetic", "net_spin_moment_without_4f_moments_μB_per_formula_unit": 0.0, "largest_atomic_spin_moment_without_4f_moments_μB": 3.58}, "measured": ["Measured at an unlisted temperature: a = 5.576 Å, b = 7.584 Å and c = 5.251 Å (Marezio et al., Acta Crystallographica B 26, 2008, 1970; COD 2107088). The relaxed volume is 2.6% larger. In the measured cell, the relaxed fractional coordinates put every atom within 0.06 Å of its measured place."], "notes_on_the_results": {"notes": ["Relaxed TmFeO₃: space group Pnma, 20 atoms in the primitive cell, 11.39 Å³ per atom, 7.95 g/cm³", "Neighbours: Tm has 8 O at 2.21 to 2.74 Å [1 more O at 3.23 Å]. Fe has 6 O (2 at 2.01, 2 at 2.05 and 2 at 2.06 Å) [FeO₆ octahedron]. O1 has 2 Fe at 2.05 Å and 2 Tm at 2.21 and 2.27 Å. O2 has 2 Fe at 2.01 and 2.06 Å and 3 Tm (1 at 2.26, 1 at 2.46 and 1 at 2.74 Å). The shortest Tm–Fe distance is 3.08 Å, Tm–Tm 3.69 Å and Fe–Fe 3.85 Å.", "Formation energy: −2.300 eV per atom, from hcp Tm (space group P6_3/mmc), ferromagnetic bcc Fe (space group Im-3m) and O₂ molecules.", "Magnetism: antiferromagnetic, with no net moment. Spins are opposed in all of the Fe–Fe pairs at 3.85 Å and in none at 5.26 Å. The spins form alternating (110) layers, 2.3 Å apart. The pairs that O bridges at over 140° are Fe–O–Fe at 3.85 Å (142°), all opposed. The moments within atomic spheres, whose radii are about 0.4 of each atom's shortest bond and so grow with it, are Fe ±3.58 μB. Tm's 4f moment is left out, since its 4f electrons are held in the core.", "This is the lowest state found from 30 collinear starts. On one structure close to the final one, rougher runs with fewer k-points give the states these energies in meV per Fe, by the share of Fe–Fe pairs that are opposed: this order (all at 3.85 Å and none at 5.26 Å), −282; 2/3 at 3.85 Å and none at 5.26 Å, −198; half at 3.85 Å and all at 5.26 Å, −135; 1/3 at 3.85 Å and all at 5.26 Å, −98; parallel, 0. With each relaxed and with the full k-points, this state lies 241 meV per Fe below parallel spins. The list leaves out further states, from −83 up. In the list, the states at −98 and 0 are metals.", "Band gap (revPBE): 0.69 eV, direct, at the zone-boundary point k = (0, 0.5, 0.5). Here k is in the reciprocal axes of the conventional cell."]}, "run_times": {"this_calculation": ["Our DFT code, revPBE single point, 22 runs (20 atoms): from 12 s (90 k-points, light settings) to 43 s (72 k-points, spin-polarised, light settings) on 4 vCPUs, summing to 11 min.", "Our DFT code, revPBE single point, 19 runs (spin-polarised): from 10 s (40 atoms, 48 k-points, light settings) to 34 s (20 atoms, 90 k-points, light settings) on 16 vCPUs, summing to 6.1 min.", "Our DFT code, revPBE relaxation, 3 runs (20 atoms, spin-polarised): from 56 s (90 k-points, 9 steps) to 1.9 min (180 k-points, 14 steps) on 16 vCPUs (AMD EPYC), summing to 4.7 min.", "Our DFT code, revPBE single point with band energies, 2 runs (20 atoms, 180 k-points, spin-polarised): 14 s (bands at 29 k-points) and 30 s (bands at 165 k-points) on 16 vCPUs (AMD EPYC).", "Together these used 3.8 vCPU-hours."]}}